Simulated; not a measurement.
{"formula": "Ac2NCl3", "space_group": "Ibam", "property": "band gap", "method": {"name": "HSE06, without phonons or spin–orbit coupling, but for the values that name the coupling", "program": "dft"}, "notes": ["HSE06's band edges were sought on its k-mesh, at points where the ground state's bands lie at or near their edges, and where its own levels pointed to a narrower gap. So a place that symmetry doesn't fix is usually taken from those bands, and is only rough.", "The change that spin–orbit coupling makes to the gap is from HSE06 made self-consistent with it.", "Coordinates of k are in the reciprocal axes of the conventional cell."], "structure": {"cell": {"a": 7.02, "b": 14.273, "c": 6.32}, "sites": [["Ac", "8j", 0.1802, 0.0957, 0], ["N", "4a", 0, 0, 0.25], ["Cl", "4b", 0.5, 0, 0.25], ["Cl", "8j", 0.2035, 0.8077, 0]], "relaxed_in": "r²SCAN+rVV10", "starting_structure": "a calculated one, made by putting other elements into a structure from the Materials Project or the Crystallography Open Database and relaxing it with the learned potential PET-OMat"}, "values": {"band_gap_eV": 4.27, "gap_type": "indirect", "valence_top_at": "near k = (0.5, 0, 0)", "conduction_bottom_at": "Γ", "least_direct_gap_eV": 4.33, "least_direct_gap_at": "Γ", "band_gap_with_spin_orbit_eV": 4.26, "gap_type_with_spin_orbit": "indirect, but nearly direct", "least_direct_gap_with_spin_orbit_eV": 4.28}, "ground_state": {"method": "r²SCAN+rVV10", "program": "dft", "energy_above_hull_meV_per_atom": 0, "band_gap_eV": 3.54, "band_gap_with_spin_orbit_eV": 3.52, "magnetic_order": "none"}, "notes_on_the_results": {"on_the_method": {"known_error": "In our tests on ten ionic halides to which it gave 4 to 6 eV, HSE06 was 1.1 to 2.6 eV narrower than the measured band gap."}}, "run_times": {"this_property": ["HSE06 single point with band energies (12 atoms, 16 k-points, bands at 3 k-points): 26 s on 16 vCPUs (Intel Xeon).", "HSE06 single point (12 atoms, 16 k-points): 19 s on 16 vCPUs (Intel Xeon).", "HSE06+SOC single point (12 atoms, 16 k-points): 6.3 min on 32 vCPUs (Intel Xeon).", "Together these used 3.6 vCPU-hours."]}}